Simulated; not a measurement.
{"formula": "CaPt3O6", "space_group": "Cmmm", "property": "point defect", "of": {"defect": "Cl on O's site", "site": ["O", "8p", 0.2059, 0.3699, 0]}, "method": {"name": "HSE06 supercell at one k-point, with the atoms held where r²SCAN left them after a search in PBEsol, and corrected for its size", "program": "VASP 6.6.1, with our DFT code for the band gap and the permittivities, our DFT code for the step to the valence-band top, and pydefect 0.10.1 for the correction", "known_error": "Twenty donors' levels were 0.13 eV from measured ones on average, but the eight deeper than 0.1 eV were 0.3 off and the worst 1.2. Any check of this hybrid's levels against measurement, here or in the notes, used r²SCAN's step from the supercell's highest filled level to the valence-band top. None was repeated with the hybrid's own step, which is used here. That step is calculated in our DFT code, and is taken to be the same in VASP."}, "notes": ["Only the nearest neighbours are listed, so longer bonds may be left out."], "caution": "Some of these results are doubtful; see the notes after them.", "structure": {"cell": {"a": 7.228, "b": 10.181, "c": 3.228}, "sites": [["Ca", "2a", 0, 0, 0], ["Pt", "2b", 0.5, 0, 0], ["Pt", "4f", 0.25, 0.25, 0.5], ["O", "4j", 0, 0.1625, 0.5], ["O", "8p", 0.2059, 0.3699, 0]], "relaxed_in": "r²SCAN", "starting_structure": "a calculated one, made by putting other elements into a structure from the Materials Project or the Crystallography Open Database and relaxing it with the learned potential PET-OMat"}, "values": {"host_band_gap_eV": 1.11, "stable_charges": [1, 0], "further_charges_may_be_stable": true, "transition_levels": [{"charges": "+1/0", "above_valence_band_eV": 0.58, "below_conduction_band_eV": 0.52}]}, "ground_state": {"method": "r²SCAN", "program": "our DFT code", "energy_above_hull_meV_per_atom": 0, "magnetic_order": "none"}, "notes_on_the_results": {"notes": ["Charges from +1 to −1 were calculated, in a supercell of 80 atoms whose images lie 9.7 Å apart. There, at one mean-value k-point, away from Γ, VASP relaxed twelve defect structures with PBEsol, and then, with r²SCAN, the best at each charge that the defect held. A relaxation stops, often at its first step in the second functional, once it is predicted to gain under 4 meV more in the first or 8 meV in the second, and that gain is counted. One that runs out of steps may have up to 50 meV left. The size correction (after Kumagai and Oba) uses a static permittivity of 11.8 to 18.0 by axis, from our DFT code's perturbation theory with r²SCAN. That functional gives this crystal a direct gap of only 0.31 eV, so the permittivity is a rough one, from a coarse k-mesh that avoids the points of high symmetry. Of two sites it is on the one that is lowest at a charge of +1, by 0.12 eV in PBEsol. Its other charges were started only there, and on another site its levels may differ.", "VASP then ran HSE06 on three of the defect's structures and on the perfect cell, with the atoms held. Those are the states that were stable in r²SCAN or might become so, and the hybrid hasn't tested any other charge. The valence-band top is the perfect cell's highest level, moved by HSE06's own step from its k-point to the true top, and the gap of 1.1 eV is HSE06's by our DFT code. These values leave out spin–orbit coupling, which narrows the ground state's gap by 0.04 eV. The step from the perfect cell's highest filled level to the valence-band top is 0.68 eV, by two HSE06 runs in our DFT code on r²SCAN's structures: the perfect supercell at its one k-point, and the crystal's own cell on a k-mesh. Having only one k-point shifts that level, usually downwards through the exact exchange, and counting the step from it cancels that error.", "As the Fermi level rises through the gap, the defect's charge goes from +1 to 0. (+1/0) lies 0.58 eV above the valence-band top and 0.52 eV below the conduction-band bottom. No negative state was found to be stable in the gap (though the crossing (0/−1) lies only 0.24 eV inside the conduction band).", "Counting from the valence-band top, the study from r²SCAN's energies, in the same gap, has (+1/0) at 1.00 eV. Not all of that study's levels are settled.", "At a charge of +1, it has 3 Pt at 2.14 to 2.23 Å, where O had 3 Pt at 1.99 to 2.05 Å. At a charge of 0, with one unpaired electron and 64% of the atoms' spin on two Pt, it has 3 Pt at 2.14 to 2.25 Å, where O had 3 Pt at 1.99 to 2.05 Å.", "This method has missed carriers that trap themselves on low-spin Co in its oxides, so it may miss one on Pt here, and a level near a band edge may in truth be deeper. At a charge of −1 the extra electrons spread widely from each of the search's usual starting structures that settled in PBEsol, whose conduction band lies too low. So four distorted starting structures were relaxed again at a k-point where that band lies 0.20 eV higher. None gave a settled structure with those electrons localised in the gap. A DX centre isn't ruled out.", "The remaining notes are on the crystal's structure and ground state.", "In r²SCAN, a gap as narrow as this crystal's is often half the real one, or less."]}, "run_times": {"this_property": ["Our DFT code, r²SCAN single point (10 atoms, 105 k-points): 3 s on 4 vCPUs (Intel Xeon 6975P-C).", "Our DFT code, HSE06 single point with band energies (10 atoms, 150 k-points, bands at 4 k-points): 66 s on 16 vCPUs (AMD EPYC).", "Our DFT code, r²SCAN single point with band energies (10 atoms, 150 k-points, bands at 4 k-points): 8 s on 4 vCPUs (AMD EPYC).", "Our DFT code, r²SCAN DFPT permittivity and Born charges with their ground state (10 atoms, 105 k-points): 1.8 min on 16 vCPUs (AMD EPYC).", "Our DFT code, r²SCAN DFPT Γ-point phonons with their ground state (10 atoms, 105 k-points): 8.4 min on 16 vCPUs (AMD EPYC).", "pydefect, finite-size charge corrections, 14 runs: 2 to 3 s each on 4 vCPUs (AMD EPYC), summing to 32 s.", "Our DFT code, HSE06 single point of the perfect supercell for the step to the valence-band top (80 atoms, 1 k-point): 50 s on 16 vCPUs (Intel Xeon).", "Our DFT code, HSE06 single point with band edges for the step to the valence-band top (10 atoms, 200 k-points): 50 s on 16 vCPUs (Intel Xeon).", "Its runs, timed or not, include those on the perfect crystal, and the semilocal search for the defect's structures."]}}